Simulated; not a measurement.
{"material": "AlN with Y on 16.7% of the cation sites, as a (0001) film at -2% biaxial strain", "series": ["AlN with 8 X on cation sites, in a cell of 48 formula units, as a film at -2% strain: the element X changes", "AlN with n Y on cation sites, in a cell of 48 formula units, as a film at -2% strain: the number n changes", "AlN with 8 Y on cation sites, in a cell of 48 formula units, as a film: the strain changes", "Wurtzites with 8 Y on cation sites, in a cell of 48 formula units, as a film at -2% strain: the host changes"], "method": "Plane-wave PAW DFT in our DFT code, with static nuclei, in a neutral periodic cell of 48 formula units, Al40Y8N48. Structures were searched with the learned potential PET-MAD, which also proposed the steps, and relaxed on r²SCAN+rVV10's forces at the k-point (¼, ¼, ¼). Values in r²SCAN, PBEsol and LDA are each relaxed again in that functional, on its own lattice, and HSE06's are single points on the r²SCAN+rVV10 structures. Energies, gaps and charges are taken on four k-points that include Γ, after a search for lower electronic states, which also tries spin in the main method, and in the others if the gap is narrow. A gap is between the last filled and the first empty level there, a defect's included. The smooth cutoff is centred at 570 eV, or 510 eV in HSE06. The film is a bulk cell with no surfaces, whose plane is held at this strain from the same composition's stress-free wurtzite phase (positive is tensile). Its height is free. The cations are in one fixed quasi-random arrangement. Coordinations are Hoppe's effective ones, with their weighted bond lengths. The layered structure is the wurtzite's own cell, relaxed with each column's mean buckling held at zero, so it needn't be a minimum. Two cells' levels are lined up by the mean electrostatic potential at their N atoms. There is no vibrational, surface or interface energy.", "known_errors": ["The checks against measurements give mean differences, for r²SCAN+rVV10 unless another method is named. Our marks were set beforehand. A value's is in brackets, and changes between compositions or stresses have to be within 50% of their size, with 80% going the right way.", "The lattice constant a, against AlScN and GaScN films: 0.8% off on 13 values (mark 1%); the changes are 31% off; 9 of 9 go the right way. This met our marks.", "The ratio c/a, against AlScN, AlBN, GaScN and ZnMgO films: 0.9% off on 20 values (mark 1.5%); the changes are 33% off; 12 of 12 go the right way. This met our marks.", "The HSE06 gap, against AlScN, AlBN, AlYN and ZnMgO films: 12% off on 13 values (mark 10%); the changes are 39% off; 7 of 8 go the right way. This missed our marks.", "The dopant's share past which rock salt is lower than wurtzite, against where it first appears in films: 33% off on 4 values (mark 25%). This missed our marks. It's 49% against 35 to 40% in AlScN, 37% against 58% in ZnMgO, and 19% against 30% in AlCrN.", "Other dopants weren't checked, nor the effects of vacancies or strain.", "VASP's r²SCAN+rVV10 differs by 1% on 7 energies (of 339 meV per formula unit on average).", "In undoped crystals, on 33 energies (of 350 meV per formula unit on average), the differences from the RPA are 3% for r²SCAN+rVV10, 5% for r²SCAN, 9% for PBEsol, 6% for LDA and 4% for HSE06.", "A doped cell's stress-free phases are searched twice, the second time harder. So a lower form may remain.", "Another quasi-random arrangement of the dopants changed 36 energies between phases by 5% on average, and 27 meV per formula unit at most."], "energy_over_the_wurtzite_phase_meV_per_formula_unit": {"layered hexagonal (held flat)": {"r²SCAN+rVV10": 534.5, "r²SCAN": 530.9, "PBEsol": 494.3, "LDA": 509.9, "HSE06": 524.5, "methods_agree_on_the_sign": "yes"}}, "lowest_of_these": {"r²SCAN+rVV10": "wurtzite", "r²SCAN": "wurtzite", "PBEsol": "wurtzite", "LDA": "wurtzite", "HSE06": "wurtzite"}, "changes": {"from": "AlN with Y on 16.7% of the cation sites, as a (0001) film at 0% biaxial strain", "the layered hexagonal (held flat) phase's energy over the wurtzite phase's, in meV per formula unit": {"r²SCAN+rVV10": 135.3, "r²SCAN": 128.8, "PBEsol": 139.0, "LDA": 145.6, "HSE06": 133.7, "methods_agree_on_the_sign": "yes"}, "the wurtzite phase's gap, in eV": {"r²SCAN+rVV10": 0.05, "r²SCAN": 0.06, "PBEsol": 0.05, "LDA": 0.08, "HSE06": 0.05, "methods_agree_on_the_sign": "yes"}, "the wurtzite phase's last filled and first empty levels, in eV": {"HSE06": [0.04, 0.1]}}, "phases": {"wurtzite": {"search": "PET-MAD relaxed 17 starts, of which 17 kept this phase, and r²SCAN+rVV10 refined 1.", "r²SCAN+rVV10": {"a_A": 3.159, "c_A": 5.156, "c_over_a": 1.632, "mean_u": 0.3793, "least_and_most_buckling_of_a_column_A": [0.26, 0.75], "volume_per_cation_site_A3": 22.29, "by_element": {"Al": {"coordination": 4.0, "bond_A": 1.891, "bader_charge_e": 2.49}, "Y": {"coordination": 4.0, "bond_A": 2.188, "bader_charge_e": 1.96}, "N": {"coordination": 3.7, "bond_A": 1.907, "bader_charge_e": -2.4}}, "mean_stress_in_the_plane_GPa": -7.6}, "r²SCAN": {"a_A": 3.164, "c_A": 5.164}, "PBEsol": {"a_A": 3.166, "c_A": 5.159}, "LDA": {"a_A": 3.142, "c_A": 5.118}, "gap_eV": {"r²SCAN+rVV10": 3.93, "r²SCAN": 3.96, "PBEsol": 3.3, "LDA": 3.49, "HSE06": 4.7}}, "layered hexagonal (held flat)": {"r²SCAN+rVV10": {"a_A": 3.159, "c_A": 4.912, "c_over_a": 1.555, "mean_u": 0.5, "least_and_most_buckling_of_a_column_A": [0.0, 0.0], "volume_per_cation_site_A3": 21.23, "by_element": {"Al": {"coordination": 3.3, "bond_A": 1.803, "bader_charge_e": 2.5}, "Y": {"coordination": 4.1, "bond_A": 2.161, "bader_charge_e": 1.96}, "N": {"coordination": 3.0, "bond_A": 1.814, "bader_charge_e": -2.41}}, "mean_stress_in_the_plane_GPa": -32.7}, "r²SCAN": {"a_A": 3.164, "c_A": 5.0}, "PBEsol": {"a_A": 3.166, "c_A": 4.812}, "LDA": {"a_A": 3.142, "c_A": 4.751}, "gap_eV": {"r²SCAN+rVV10": 3.1, "r²SCAN": 3.16, "PBEsol": 2.41, "LDA": 2.35, "HSE06": 3.79}, "last_filled_and_first_empty_levels'_shifts_from_the_wurtzite_phase_eV": {"HSE06": [0.82, -0.09]}}}, "r²SCAN+rVV10_structure_of_the_wurtzite_phase": {"cell_A": [[9.478, 0.0, 0.0], [0.0, 10.945, 0.0], [0.0, 0.0, 10.313]], "fractional_positions": {"Al": "0.0026 0.0004 0.9980; 0.1618 0.2473 0.9967; 0.9966 0.1617 0.2449; 0.1620 0.4086 0.2440; 0.9923 0.9996 0.4988; 0.1529 0.2514 0.4947; 0.9962 0.1657 0.7482; 0.1616 0.4081 0.7534; 0.0084 0.5044 0.9937; 0.1583 0.7551 0.0041; 0.0038 0.6757 0.2467; 0.1579 0.9261 0.2458; 0.9942 0.5007 0.5085; 0.1527 0.7574 0.5002; 0.9951 0.6684 0.7494; 0.1545 0.9208 0.7543; 0.3282 0.9992 0.9992; 0.4986 0.2520 0.0068; 0.3285 0.1752 0.2431; 0.5106 0.4016 0.2468; 0.5069 0.2450 0.4908; 0.3274 0.1581 0.7522; 0.3292 0.4905 0.0159; 0.4983 0.7524 0.9983; 0.5028 0.9273 0.2542; 0.5088 0.7544 0.5126; 0.5003 0.9194 0.7515; 0.8326 0.2536 0.9907; 0.6713 0.1606 0.2561; 0.6749 0.9960 0.4998; 0.8329 0.2485 0.5076; 0.6673 0.1612 0.7404; 0.8409 0.4188 0.7515; 0.6672 0.5016 0.0001; 0.8438 0.7504 0.9940; 0.8420 0.9195 0.2546; 0.6761 0.4999 0.5139; 0.8352 0.7486 0.5089; 0.6754 0.6723 0.7528; 0.8400 0.9148 0.7456", "Y": "0.3307 0.0066 0.4954; 0.5081 0.3967 0.7564; 0.3283 0.6723 0.2391; 0.3303 0.4886 0.4815; 0.3248 0.6709 0.7537; 0.6698 0.0040 0.9988; 0.8478 0.4123 0.2537; 0.6701 0.6764 0.2528", "N": "0.9974 0.0043 0.1834; 0.1568 0.2465 0.1813; 0.9926 0.1631 0.4352; 0.1276 0.4066 0.4237; 0.9970 0.0053 0.6845; 0.1622 0.2443 0.6860; 0.9974 0.1654 0.9336; 0.1672 0.4115 0.9396; 0.0286 0.5185 0.1746; 0.1469 0.7710 0.1823; 0.9951 0.6629 0.4365; 0.1416 0.9136 0.4270; 0.0054 0.5013 0.6945; 0.1379 0.7656 0.6819; 0.0050 0.6662 0.9325; 0.1646 0.9180 0.9406; 0.3307 0.0068 0.1956; 0.5063 0.2370 0.1893; 0.3277 0.1995 0.4241; 0.5350 0.4054 0.4340; 0.3254 0.9929 0.7084; 0.4937 0.2133 0.6693; 0.3328 0.1682 0.9411; 0.4962 0.4183 0.9660; 0.3369 0.4701 0.2048; 0.5015 0.7802 0.1730; 0.3318 0.6906 0.4641; 0.5208 0.9094 0.4362; 0.3192 0.4834 0.6913; 0.5202 0.7603 0.6932; 0.3276 0.6605 0.9787; 0.4802 0.9097 0.9314; 0.6733 0.9986 0.2122; 0.8303 0.2280 0.1740; 0.6736 0.1619 0.4416; 0.8340 0.4143 0.4681; 0.6722 0.9963 0.6927; 0.8321 0.2506 0.6922; 0.6602 0.1936 0.9205; 0.8390 0.4213 0.9421; 0.6572 0.4924 0.1791; 0.8544 0.7641 0.1768; 0.6690 0.6638 0.4661; 0.8352 0.9107 0.4423; 0.6852 0.5098 0.6971; 0.8364 0.7515 0.6917; 0.6692 0.6699 0.9432; 0.8554 0.9087 0.9268"}}, "run_times": ["one phase's search with PET-MAD, and its r²SCAN+rVV10 relaxations in our DFT code (96 atoms): 133 s on 4 vCPUs (AMD EPYC).", "one phase's search with PET-MAD, and its r²SCAN+rVV10 relaxations in our DFT code (96 atoms): 184 s on 8 vCPUs (AMD EPYC).", "one phase's r²SCAN+rVV10 relaxations in our DFT code as a clamped film, with starts and steps from PET-MAD (96 atoms): 93 s on 8 vCPUs (AMD EPYC).", "one route's r²SCAN+rVV10 relaxations and elastic bands in our DFT code, with starts and steps from PET-MAD (96 atoms): 1,824 s on 8 vCPUs (Intel Xeon).", "r²SCAN+rVV10 single points in our DFT code, with a search for lower electronic states and Bader charges (96 atoms): 718 s on 8 vCPUs (Intel Xeon).", "the phases, bands and saddle relaxed again in r²SCAN, in our DFT code, with steps from PET-MAD (96 atoms): 1,525 s on 8 vCPUs (Intel Xeon).", "r²SCAN single points in our DFT code, with a search for lower electronic states (96 atoms): 222 s on 8 vCPUs (Intel Xeon).", "the phases, bands and saddle relaxed again in PBEsol, in our DFT code, with steps from PET-MAD (96 atoms): 510 s on 8 vCPUs (Intel Xeon).", "PBEsol single points in our DFT code, with a search for lower electronic states (96 atoms): 132 s on 8 vCPUs (Intel Xeon).", "the phases, bands and saddle relaxed again in LDA, in our DFT code, with steps from PET-MAD (96 atoms): 761 s on 8 vCPUs (Intel Xeon).", "LDA single points in our DFT code, with a search for lower electronic states (96 atoms): 60 s on 8 vCPUs (Intel Xeon).", "HSE06 single points in our DFT code, with a search for lower electronic states (96 atoms): 23 s on one H100."]}